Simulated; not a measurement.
{"formula": "Sr2RuAgN", "space_group": "P4/mmm", "property": "relaxed structure and formation energy", "method": {"name": "r²SCAN", "program": "dft", "known_error": "On compounds other than oxides and halides in our tests, it missed measured formation enthalpies by 0.06 eV per atom and volumes by 1.6% on average. Its competing phases and elements may have used any of our builds. Put on one zero, their energies agreed within 0.13 meV per atom in nine of ten, but about one magnetic run in fifty ended in another state."}, "notes": ["A learned potential took the relaxation's first steps, and DFT finished it. No distortion of lower symmetry was looked for, except any that an order of spins or orbitals brings, so the crystal may be unstable against one.", "The hull is built from a list of measured and predicted phases of these elements, in the same method. Most of those were relaxed by a learned potential and then loosely by DFT, which in a few left the potential's cell as it was.", "In our tests the cohesive energies of 22 transition metals missed by 0.4 eV per atom on average, and a compound carries its elements' errors in proportion.", "The states at the Fermi level are averaged over about 0.1 eV.", "The formation energy is relative to fcc Sr (ferromagnetic in r²SCAN, unlike the real metal; the moments lower that metal by about 8 meV per Sr atom), hcp Ru, fcc Ag and N₂ molecules.", "Our list of phases has no other structure of this formula, so none was compared."], "caution": "Some of these results are doubtful; see the notes after them.", "values": {"formation_energy_eV_per_atom": -0.42, "energy_above_hull_meV_per_atom": 38, "cohesive_energy_eV_per_atom": 3.93, "band_gap_eV": 0.0, "states_at_fermi_level_per_eV_per_atom": 0.37, "unenhanced_sommerfeld_coefficient_mJ_per_K2_per_mol_of_atoms": 0.87, "density_g_per_cm3": 5.93, "volume_Å3_per_atom": 22.3, "magnetic_order": "none", "list_of_orders": [{"order": "parallel spins", "energy_meV_per_magnetic_atom": -2.6}, {"order": "no moments", "energy_meV_per_magnetic_atom": 0}], "dimensions_of_bonding": 3, "is_polar": false, "nearest_neighbours_Å": {"Ru–N": 1.89, "Sr–N": 2.71, "Sr–Ag": 3.31}, "neighbours": {"Sr": "2 N at 2.71 Å (180° apart), 4 Ru at 3.31 Å and 4 Ag at 3.31 Å", "Ru": "2 N at 1.89 Å (180° apart) and 8 Sr at 3.31 Å", "Ag": "8 Sr at 3.31 Å and 2 Ag at 3.79 Å", "N": "2 Ru at 1.89 Å (180° apart) and 4 Sr at 2.71 Å [NRu₂Sr₄ octahedron]"}, "shortest_distances_of_other_pairs_Å": {"Sr–Sr": 3.79, "Ru–Ru": 3.79, "Ru–Ag": 3.84}, "lowest_mixture_of_other_formulas": [{"formula": "SrAg2", "space_group": "Imma", "share_of_atoms": 0.3, "formation_energy_eV_per_atom": -0.287, "structure_is_from": "the Materials Project"}, {"formula": "Sr2N", "space_group": "R-3m", "share_of_atoms": 0.3, "formation_energy_eV_per_atom": -0.683, "structure_is_from": "the Materials Project"}, {"formula": "Sr3RuN3", "space_group": "P6_3/m", "share_of_atoms": 0.233, "formation_energy_eV_per_atom": -0.717, "structure_is_from": "the Materials Project"}, {"formula": "Ru", "share_of_atoms": 0.167}], "energy_above_that_mixture_meV_per_atom": 38}, "structure": {"cell": {"a": 5.425, "c": 3.788}, "sites": [["Sr", "2e", 0, 0.5, 0.5], ["Ru", "1a", 0, 0, 0], ["Ag", "1c", 0.5, 0.5, 0], ["N", "1b", 0, 0, 0.5]], "relaxed_in": "r²SCAN", "before_relaxation": {"source": "a calculated one from the Alexandria database", "space_group": "P4/mmm", "cell": {"a": 5.478, "c": 3.813}, "sites": [["Sr", "2e", 0, 0.5, 0.5], ["Ru", "1a", 0, 0, 0], ["Ag", "1c", 0.5, 0.5, 0], ["N", "1b", 0, 0, 0.5]]}}, "notes_on_the_results": {"notes": ["This is the lowest state found from seven collinear starts. The list's distances and energies, per Ru, are from rougher runs with fewer k-points, on the structure relaxed from parallel spins. The differences below zero are too small for those runs to tell, and the lowest had no final run."]}, "run_times": {"relaxation_and_ground_state": ["The learned potential PET-MAD, first guess at the structure, which DFT may not use (5 atoms): 13 s on 4 vCPUs (Intel Xeon).", "r²SCAN single point, 12 runs: from 5 s (5 atoms, 72 k-points, spin-polarised) to 34 s (10 atoms, 160 k-points, spin-polarised, light settings) on 4 vCPUs (AMD EPYC), summing to 2.5 min.", "r²SCAN relaxation (5 atoms, 320 k-points, 4 steps): 11 s on 4 vCPUs (AMD EPYC).", "r²SCAN single point with band energies (5 atoms, 384 k-points, bands at 198 k-points): 11 s on 4 vCPUs (AMD EPYC).", "Together these used 12 vCPU-minutes."]}}